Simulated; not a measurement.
{"formula": "C7H5Cl2N3", "space_group": "P-1", "property": "electric field gradients and quadrupole couplings", "method": {"name": "r²SCAN+rVV10", "program": "dft", "known_error": "In our tests on 74 crystals, 83 quadrupole couplings of various elements lay typically 10% from the measured ones, and within 25% four times in five, though small ones can be far off."}, "notes": ["The gradients are for atoms at rest. Vzz is the tensor's principal value of largest size. A coupling is the size of eQVzz/h, for the isotope's tabulated quadrupole moment Q (Stone, IAEA, INDC(NDS)-0833, 2021). A site's number counts its element's sites in the structure's order.", "Our tests had no ²H, and no ¹⁴N in a molecule. Where water or a CH₃, NH₃ or NH₄ group turns, a measured coupling is an average, and can be far smaller.", "The remaining notes are on the crystal's structure and ground state.", "In a crystal of molecules, the gap in r²SCAN+rVV10 was typically 35 to 45% narrower than by G₀W₀ in our tests."], "caution": "Some of these results are doubtful; see the notes after them.", "values": {"sites": {"C1": {"Vzz_1e21_V_per_m2": -3.13, "asymmetry": 0.07}, "C2": {"Vzz_1e21_V_per_m2": -3.18, "asymmetry": 0.13}, "C3": {"Vzz_1e21_V_per_m2": 0.66, "asymmetry": 0.81}, "C4": {"Vzz_1e21_V_per_m2": -2.41, "asymmetry": 0.39}, "C5": {"Vzz_1e21_V_per_m2": 2.12, "asymmetry": 0.23}, "C6": {"Vzz_1e21_V_per_m2": -2.43, "asymmetry": 0.1}, "C7": {"Vzz_1e21_V_per_m2": 3.12, "asymmetry": 0.78}, "H1": {"Vzz_1e21_V_per_m2": 3.19, "asymmetry": 0.01, "isotope": "2H", "quadrupole_coupling_size_MHz": 0.221, "highest_NQR_line_MHz": 0.166}, "H2": {"Vzz_1e21_V_per_m2": 2.67, "asymmetry": 0.06, "isotope": "2H", "quadrupole_coupling_size_MHz": 0.184, "highest_NQR_line_MHz": 0.141}, "H3": {"Vzz_1e21_V_per_m2": 2.95, "asymmetry": 0.1, "isotope": "2H", "quadrupole_coupling_size_MHz": 0.204, "highest_NQR_line_MHz": 0.158}, "H4": {"Vzz_1e21_V_per_m2": 3.0, "asymmetry": 0.22, "isotope": "2H", "quadrupole_coupling_size_MHz": 0.207, "highest_NQR_line_MHz": 0.167}, "H5": {"Vzz_1e21_V_per_m2": 2.67, "asymmetry": 0.07, "isotope": "2H", "quadrupole_coupling_size_MHz": 0.185, "highest_NQR_line_MHz": 0.142}, "N1": {"Vzz_1e21_V_per_m2": -7.87, "asymmetry": 0.34, "isotope": "14N", "quadrupole_coupling_size_MHz": 3.89, "highest_NQR_line_MHz": 3.25}, "N2": {"Vzz_1e21_V_per_m2": -7.07, "asymmetry": 0.46, "isotope": "14N", "quadrupole_coupling_size_MHz": 3.5, "highest_NQR_line_MHz": 3.02}, "N3": {"Vzz_1e21_V_per_m2": -8.35, "asymmetry": 0.37, "isotope": "14N", "quadrupole_coupling_size_MHz": 4.13, "highest_NQR_line_MHz": 3.48}, "Cl1": {"Vzz_1e21_V_per_m2": 34.5, "asymmetry": 0.16, "Vzz_axis": "towards a neighbouring C", "isotope": "35Cl", "quadrupole_coupling_size_MHz": 68.2, "highest_NQR_line_MHz": 34.2}, "Cl2": {"Vzz_1e21_V_per_m2": 34.5, "asymmetry": 0.21, "Vzz_axis": "towards a neighbouring C", "isotope": "35Cl", "quadrupole_coupling_size_MHz": 68.2, "highest_NQR_line_MHz": 34.3}}}, "structure": {"cell": {"a": 3.969, "b": 9.355, "c": 10.831, "alpha": 92.48, "beta": 99.25, "gamma": 96.6}, "sites": [["C", "2i", 0.0186, 0.2692, 0.0183], ["C", "2i", 0.1169, 0.3539, 0.2273], ["C", "2i", 0.1865, 0.3759, 0.1073], ["C", "2i", 0.2164, 0.1878, 0.5701], ["C", "2i", 0.2398, 0.8502, 0.8379], ["C", "2i", 0.3604, 0.0973, 0.6256], ["C", "2i", 0.4609, 0.0131, 0.3101], ["H", "2i", 0.082, 0.2644, 0.5185], ["H", "2i", 0.1845, 0.9809, 0.3014], ["H", "2i", 0.3586, 0.4663, 0.0868], ["H", "2i", 0.4316, 0.968, 0.112], ["H", "2i", 0.5205, 0.1145, 0.3673], ["N", "2i", 0.0871, 0.7549, 0.7427], ["N", "2i", 0.1919, 0.8419, 0.9588], ["N", "2i", 0.4567, 0.9619, 0.8137], ["Cl", "2i", 0.0894, 0.2789, 0.8652], ["Cl", "2i", 0.3145, 0.4781, 0.3475]], "relaxed_in": "r²SCAN+rVV10", "starting_structure": "a measured one from the Crystallography Open Database"}, "ground_state": {"method": "r²SCAN+rVV10", "program": "dft", "energy_above_hull_meV_per_atom": 388, "magnetic_order": "none"}, "notes_on_the_results": {"notes": ["By Löwdin's projections, Cl1's p orbital along the axis of Vzz holds 1.26 electrons, and the two across it 1.92 each on average; Cl2's p orbital along the axis of Vzz holds 1.26 electrons, and the two across it 1.92 each on average. These counts move charge from anions to cations, so they compare only between sites with like neighbours, and to about 0.03 electron. In our tests such counts followed large changes of a gradient, but not always those of about 10%.", "Where the asymmetry is near 1, Vzz's sign and axis say little."]}, "run_times": {"this_property": ["r²SCAN+rVV10 single point with electric field gradients (34 atoms, 112 k-points): 34 s on 16 vCPUs (Intel Xeon).", "r²SCAN+rVV10 single point (34 atoms, 112 k-points): 35 s on 16 vCPUs (Intel Xeon).", "Together these used 18 vCPU-minutes."]}}